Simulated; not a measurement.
{"formula": "Ba8RhPdAg2", "space_group": "P2/m", "property": "plasma frequency and Fermi velocity", "method": {"name": "r²SCAN", "program": "The DFT code and BoltzTraP2 26.3.1", "known_error": "In our tests on 28 metals, its plasma frequencies missed the measured ones by 13% in the median and were mostly too high, most of all in the magnets Fe and FeSn, at 1.7 and 2.6 times the measured."}, "notes": ["BoltzTraP2 interpolated the bands from 800 irreducible k-points. The sums over the Fermi surface are at 300 K, without spin–orbit coupling. The plasma frequency is Drude's, unscreened. All electrons are taken to have one mean free path λ, which isn't calculated. Correlations that make electrons heavier are left out."], "structure": {"cell": {"a": 7.685, "b": 9.466, "c": 7.79, "beta": 90.43}, "sites": [["Ba", "2m", 0.2585, 0, 0.2979], ["Ba", "2n", 0.2696, 0.5, 0.3078], ["Ba", "4o", 0.2081, 0.2418, 0.8268], ["Rh", "1a", 0, 0, 0], ["Pd", "1b", 0, 0.5, 0], ["Ag", "2l", 0.5, 0.2455, 0.5]], "relaxed_in": "r²SCAN", "starting_structure": "a calculated one from the Alexandria database"}, "values": {"plasma_frequency_eV": 1.74, "rms_fermi_velocity_1e5_m_per_s": 3.45, "resistivity_times_mean_free_path_1e-16_ohm_m2": 58.8, "lowest_plasma_frequency_eV": 1.64, "highest_plasma_frequency_eV": 1.85, "resistivity_times_mean_free_path_along_best_axis_1e-16_ohm_m2": 51.3, "resistivity_times_mean_free_path_along_worst_axis_1e-16_ohm_m2": 64.0}, "ground_state": {"method": "r²SCAN", "program": "dft", "energy_above_hull_meV_per_atom": 27, "magnetic_order": "none"}, "notes_on_the_results": {"notes": ["The plasma frequency is 1.85 eV at 17° from [101], 1.71 along b and 1.64 at 16° from [10−1], with a root mean square of 1.74. On their own k-mesh, these sums have 0.46 states per eV and atom at the Fermi level.", "The resistivity times λ is 51.3 × 10⁻¹⁶ Ω m² at 14° from [101], 63.1 at 13° from [10−1] and 64.0 along b, with a harmonic mean of 58.8."]}, "run_times": {"this_property": ["r²SCAN single point with band energies, 7 runs (12 atoms, 90 k-points): from 17 s (bands at 48 k-points) to 75 s (bands at 800 k-points) on 16 vCPUs (AMD EPYC), summing to 4.9 min.", "BoltzTraP2, band interpolation and Boltzmann transport, 4 runs (12 atoms, 7 bands): from 2 s (48 irreducible k-points) to 6 s (800 irreducible k-points) on 4 vCPUs (AMD EPYC), summing to 14 s.", "Together these used 79 vCPU-minutes."]}}